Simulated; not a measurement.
{"formula": "CsDy2Ag3Te5", "space_group": "Cmcm", "property": "band gap", "method": {"name": "HSE06, without phonons or spin–orbit coupling, but for the values that name the coupling", "program": "our DFT code", "known_error": "In our tests on 80 compounds of Cu or Ag, HSE06 missed the measured gap by 0.35 eV on average, and was usually too narrow."}, "notes": ["Real 4f levels can lie within the gap, and absorb light below it.", "Coordinates of k are in the reciprocal axes of the conventional cell.", "The remaining notes are on the crystal's structure and ground state.", "Dy is calculated as trivalent, with its 4f electrons held in the core, so their moment and levels are left out. Its PAW file is pslibrary's, regenerated with an added f projector that was set by agreement with VASP.", "The ground state's values with spin–orbit coupling are our DFT code's without it, plus the changes that VASP finds in r²SCAN, since our DFT code can't add it with our PAW files that hold 4f electrons in the core."], "caution": "The crystal's structure or ground state is in some doubt; see the notes after the results.", "values": {"band_gap_eV": 1.63, "gap_type": "indirect", "valence_top_at": "Γ", "conduction_bottom_at": "zone-boundary point k = (0, 1, 0)", "least_direct_gap_eV": 1.76, "least_direct_gap_at": "Γ", "band_gap_with_spin_orbit_eV": 1.44, "least_direct_gap_with_spin_orbit_eV": 1.57}, "structure": {"cell": {"a": 4.521, "b": 16.207, "c": 18.476}, "sites": [["Cs", "4c", 0, 0.0567, 0.25], ["Ag", "4c", 0, 0.3405, 0.25], ["Ag", "8f", 0, 0.4179, 0.5334], ["Dy", "8f", 0, 0.1925, 0.5943], ["Te", "4c", 0, 0.7432, 0.25], ["Te", "8f", 0, 0.1765, 0.0715], ["Te", "8f", 0, 0.4356, 0.1193]], "relaxed_in": "r²SCAN+rVV10", "starting_structure": "a measured one from the Crystallography Open Database"}, "ground_state": {"method": "r²SCAN+rVV10", "program": "our DFT code", "energy_above_hull_meV_per_atom": 0, "band_gap_eV": 1.27, "band_gap_with_spin_orbit_eV": 1.08, "magnetic_order_without_4f_moments": "none"}, "notes_on_the_results": {"notes": ["The gap with spin–orbit coupling is HSE06's, less the 0.19 eV that the coupling takes from the gap in VASP's r²SCAN on this structure. That is only an estimate, and may be too wide, since VASP's band edges weren't searched for. The least direct gap with it is estimated in the same way. The coupling can't be added in our DFT code, since our PAW files with 4f electrons in the core are only scalar-relativistic.", "The remaining notes are on the crystal's structure and ground state.", "The ground state's band edges weren't searched for again with spin–orbit coupling, so its gap with that may be too wide."]}, "run_times": {"this_property": ["Our DFT code, HSE06 single point with band energies (22 atoms, 20 k-points, bands at 4 k-points): 7.0 min on 32 vCPUs (AMD EPYC)."]}}